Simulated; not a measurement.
{"series": "Knocking Ge, kicked with any ligands of its own, off bare Ge(100), with buckled dimers (p(2×2)), along the normal, after a modification (added Br)", "what_changes": "the coverage, and with it the site", "about": "These values are gathered from the members' own records, and the series may have further members that aren't given here. A pair of members is compared in the methods that have both. The methods disagree on it if two put it in opposite orders, each by more than any stated margin, and it's otherwise too close to tell if one is within that margin. Signs are counted likewise. A percentage is null where the mean size is within the margin. Agreement between methods doesn't show that they're right.", "quantities": [{"quantity": "the least kick that takes it off, in eV", "methods_and_checks": ["Molecular dynamics in r²SCAN in VASP, on few k-points, with each threshold found to within 3%. Where surfaces are compared, each has one site, chosen for its few bonds to the host, and beside a foreign atom if any is. It needn't be the easiest site. A group's atoms all get the same velocity, and the threshold for a recoil of just one of them could be quite different. A sample was searched again in other functionals. Three thresholds in r²SCAN were checked against electron-beam damage. A threshold's largest part is the energy to free an atom, which was checked by 24 elements' cohesive energies, without zero-point or spin–orbit terms. In r²SCAN those are a mean of 0.36 eV (6%) off, and the differences between elements 0.51 eV (25%), of which 94% have the right sign. The three thresholds meet the marks that were set beforehand, but those differences miss theirs, of 20%, so a comparison between elemental solids is rough."], "members": [{"member": "none: Ge from atom 49, with 3 bonds to Ge", "note": "After a weaker kick it comes back while moving fast sideways, and might then bounce off.", "r²SCAN": 6.54}, {"member": "2 in the cell, or 1.6 per nm²: GeBr from atom 71, with 3 bonds to Ge", "r²SCAN": 6.6}, {"member": "8 in the cell, or 6.3 per nm²: GeBr from atom 64, with 3 bonds to Ge", "r²SCAN": 6.84}, {"member": "16 in the cell, or 12.5 per nm²: GeBr₂ from atom 49, with 2 bonds to Ge", "r²SCAN": 3.2}]}, {"quantity": "the frozen removal energy, in eV", "methods_and_checks": ["In VASP, on few k-points. The energy to take the kicked atoms far away with every atom frozen, theirs and the slab's, as single points on the r²SCAN structure. The slab and the free atoms are each neutral, and each the lowest that a few starting spins led to. The other methods start from r²SCAN's electronic states, and only rVV10 has long-range dispersion. Nothing relaxes, so it's more than a desorption energy. It can't be measured."], "members": [{"member": "none: Ge from atom 49, with 3 bonds to Ge", "r²SCAN": 5.15, "r²SCAN+rVV10": 5.29, "PBEsol": 5.23, "RPBE": 4.39, "HSE06": 5.24}, {"member": "2 in the cell, or 1.6 per nm²: GeBr from atom 71, with 3 bonds to Ge", "r²SCAN": 4.62, "r²SCAN+rVV10": 4.86, "PBEsol": 4.49, "RPBE": 3.55, "HSE06": 4.77}, {"member": "8 in the cell, or 6.3 per nm²: GeBr from atom 64, with 3 bonds to Ge", "r²SCAN": 4.79, "r²SCAN+rVV10": 5.1, "PBEsol": 4.67, "RPBE": 3.62, "HSE06": 4.83}, {"member": "16 in the cell, or 12.5 per nm²: GeBr₂ from atom 49, with 2 bonds to Ge", "r²SCAN": 2.14, "r²SCAN+rVV10": 2.56, "PBEsol": 2.05, "RPBE": 1.03, "HSE06": 2.01}], "agreement": {"margin": 0.1, "all methods": {"on_each_member's_sign": {"agree": 4, "disagree": 0}, "on_each_pair's_order": {"agree": 5, "disagree": 0, "too_close_to_tell": 1}}, "r²SCAN+rVV10 against r²SCAN": {"on_each_member's_sign": {"agree": 4, "disagree": 0}, "on_each_pair's_order": {"agree": 6, "disagree": 0}, "mean_difference": 0.277, "mean_absolute_difference_as_percent_of_the_mean_size": 6.6, "mean_absolute_difference_in_changes_between_members_as_percent_of_their_mean_size": 9.9}, "PBEsol against r²SCAN": {"on_each_member's_sign": {"agree": 4, "disagree": 0}, "on_each_pair's_order": {"agree": 6, "disagree": 0}, "mean_difference": -0.065, "mean_absolute_difference_as_percent_of_the_mean_size": 2.5, "mean_absolute_difference_in_changes_between_members_as_percent_of_their_mean_size": 7.2}, "RPBE against r²SCAN": {"on_each_member's_sign": {"agree": 4, "disagree": 0}, "on_each_pair's_order": {"agree": 5, "disagree": 0, "too_close_to_tell": 1}, "mean_difference": -1.03, "mean_absolute_difference_as_percent_of_the_mean_size": 24.6, "mean_absolute_difference_in_changes_between_members_as_percent_of_their_mean_size": 13.8}, "HSE06 against r²SCAN": {"on_each_member's_sign": {"agree": 4, "disagree": 0}, "on_each_pair's_order": {"agree": 5, "disagree": 0, "too_close_to_tell": 1}, "mean_difference": 0.0375, "mean_absolute_difference_as_percent_of_the_mean_size": 2.5, "mean_absolute_difference_in_changes_between_members_as_percent_of_their_mean_size": 9.7}}}]}